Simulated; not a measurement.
{"series": "Ions by the loss of OSiH3 from M(NMe2)3(OSiH3), in the gas", "what_changes": "the central atom, M", "about": "These values are gathered from the members' own records, and the series may have further members that aren't given here. A pair of members is compared in the methods that have both. The methods disagree on it if two put it in opposite orders, each by more than any stated margin, and it's otherwise too close to tell if one is within that margin. Signs are counted likewise. A percentage is null where the mean size is within the margin. Agreement between methods doesn't show that they're right.", "quantities": [{"quantity": "the threshold at 0 K of dissociative attachment, with the electron on what is lost, in eV", "methods_and_checks": ["A threshold is the least energy that an electron has to bring for the parts at rest, with no barrier or resonance calculated, and a negative one means that the step gives out energy. Single points in PySCF, in a triple-zeta basis with diffuse functions (quadruple zeta for CCSD(T)), on ωB97X-D3(BJ) structures, with a shared spin–orbit shift and, unless the value is vertical, zero-point energy. A member may never have been made. Each ion has the lowest form that any start reached. Other isomers weren't searched for, and may lie lower. Thresholds of attachment aren't checked against measurements."], "members": [{"member": "e⁻ + Ti(NMe2)3(OSiH3) → Ti(NMe2)3 + SiH3O⁻", "ωB97M-V": 2.07, "PBE0-D3(BJ)": 2.16, "r²SCAN-D4": 2.29, "B2GP-PLYP-D3(BJ)": 2.47}, {"member": "e⁻ + Zr(NMe2)3(OSiH3) → Zr(NMe2)3 + SiH3O⁻", "ωB97M-V": 2.71, "PBE0-D3(BJ)": 2.62, "r²SCAN-D4": 2.55, "B2GP-PLYP-D3(BJ)": 2.81}, {"member": "e⁻ + Hf(NMe2)3(OSiH3) → Hf(NMe2)3 + SiH3O⁻", "ωB97M-V": 3.05, "PBE0-D3(BJ)": 2.92, "r²SCAN-D4": 2.88, "B2GP-PLYP-D3(BJ)": 3.11}], "agreement": {"margin": 0.05, "all methods": {"on_each_member's_sign": {"agree": 3, "disagree": 0}, "on_each_pair's_order": {"agree": 3, "disagree": 0}}, "PBE0-D3(BJ) against ωB97M-V": {"on_each_member's_sign": {"agree": 3, "disagree": 0}, "on_each_pair's_order": {"agree": 3, "disagree": 0}, "mean_difference": -0.0433, "mean_absolute_difference_as_percent_of_the_mean_size": 4.0, "mean_absolute_difference_in_changes_between_members_as_percent_of_their_mean_size": 22.4}, "r²SCAN-D4 against ωB97M-V": {"on_each_member's_sign": {"agree": 3, "disagree": 0}, "on_each_pair's_order": {"agree": 3, "disagree": 0}, "mean_difference": -0.0367, "mean_absolute_difference_as_percent_of_the_mean_size": 7.0, "mean_absolute_difference_in_changes_between_members_as_percent_of_their_mean_size": 39.8}, "B2GP-PLYP-D3(BJ) against ωB97M-V": {"on_each_member's_sign": {"agree": 3, "disagree": 0}, "on_each_pair's_order": {"agree": 3, "disagree": 0}, "mean_difference": 0.187, "mean_absolute_difference_as_percent_of_the_mean_size": 7.2, "mean_absolute_difference_in_changes_between_members_as_percent_of_their_mean_size": 34.7}}}, {"quantity": "the threshold at 0 K of dissociative ionisation, in eV", "methods_and_checks": ["A threshold is the least energy that an electron has to bring for the parts at rest, with no barrier or resonance calculated, and a negative one means that the step gives out energy. Single points in PySCF, in a triple-zeta basis with diffuse functions (quadruple zeta for CCSD(T)), on ωB97X-D3(BJ) structures, with a shared spin–orbit shift and, unless the value is vertical, zero-point energy. A member may never have been made. Each ion has the lowest form that any start reached. Other isomers weren't searched for, and may lie lower. The check that follows covers only the members that are marked as within it. On 16 measured thresholds of dissociative ionisation (of halomethanes, three hydrides and three carbonyls), ωB97M-V is off by a mean of 0.25 eV (2.1%), which passes the limit of 3% that was set beforehand, as do its trends."], "members": [{"member": "e⁻ + Ti(NMe2)3(OSiH3) → Ti(NMe2)3⁺ + SiH3O + 2 e⁻", "ωB97M-V": 10.99, "PBE0-D3(BJ)": 10.82, "r²SCAN-D4": 10.78, "B2GP-PLYP-D3(BJ)": 10.97}, {"member": "e⁻ + Zr(NMe2)3(OSiH3) → Zr(NMe2)3⁺ + SiH3O + 2 e⁻", "ωB97M-V": 11.04, "PBE0-D3(BJ)": 10.82, "r²SCAN-D4": 10.78, "B2GP-PLYP-D3(BJ)": 11.08}, {"member": "e⁻ + Hf(NMe2)3(OSiH3) → Hf(NMe2)3⁺ + SiH3O + 2 e⁻", "ωB97M-V": 11.44, "PBE0-D3(BJ)": 11.21, "r²SCAN-D4": 11.21, "B2GP-PLYP-D3(BJ)": 11.48}], "agreement": {"margin": 0.05, "all methods": {"on_each_member's_sign": {"agree": 3, "disagree": 0}, "on_each_pair's_order": {"agree": 2, "disagree": 0, "too_close_to_tell": 1}}, "PBE0-D3(BJ) against ωB97M-V": {"on_each_member's_sign": {"agree": 3, "disagree": 0}, "on_each_pair's_order": {"agree": 2, "disagree": 0, "too_close_to_tell": 1}, "mean_difference": -0.207, "mean_absolute_difference_as_percent_of_the_mean_size": 1.9, "mean_absolute_difference_in_changes_between_members_as_percent_of_their_mean_size": 13.3}, "r²SCAN-D4 against ωB97M-V": {"on_each_member's_sign": {"agree": 3, "disagree": 0}, "on_each_pair's_order": {"agree": 2, "disagree": 0, "too_close_to_tell": 1}, "mean_difference": -0.233, "mean_absolute_difference_as_percent_of_the_mean_size": 2.1, "mean_absolute_difference_in_changes_between_members_as_percent_of_their_mean_size": 11.1}, "B2GP-PLYP-D3(BJ) against ωB97M-V": {"on_each_member's_sign": {"agree": 3, "disagree": 0}, "on_each_pair's_order": {"agree": 2, "disagree": 0, "too_close_to_tell": 1}, "mean_difference": 0.02, "mean_absolute_difference_as_percent_of_the_mean_size": 0.3, "mean_absolute_difference_in_changes_between_members_as_percent_of_their_mean_size": 13.3}}}, {"quantity": "the threshold at 0 K of dissociative attachment, with the electron on what remains, in eV", "methods_and_checks": ["A threshold is the least energy that an electron has to bring for the parts at rest, with no barrier or resonance calculated, and a negative one means that the step gives out energy. Single points in PySCF, in a triple-zeta basis with diffuse functions (quadruple zeta for CCSD(T)), on ωB97X-D3(BJ) structures, with a shared spin–orbit shift and, unless the value is vertical, zero-point energy. A member may never have been made. Each ion has the lowest form that any start reached. Other isomers weren't searched for, and may lie lower. Thresholds of attachment aren't checked against measurements."], "members": [{"member": "e⁻ + Ti(NMe2)3(OSiH3) → Ti(NMe2)3⁻ + SiH3O", "note": "The singlet of Ti(NMe2)3⁻ lies too close to its triplet to be sure of its spin.", "ωB97M-V": 5.2, "PBE0-D3(BJ)": 5.14, "r²SCAN-D4": 5.37, "B2GP-PLYP-D3(BJ)": 5.72}, {"member": "e⁻ + Zr(NMe2)3(OSiH3) → Zr(NMe2)3⁻ + SiH3O", "ωB97M-V": 5.79, "PBE0-D3(BJ)": 5.6, "r²SCAN-D4": 5.57, "B2GP-PLYP-D3(BJ)": 5.8}, {"member": "e⁻ + Hf(NMe2)3(OSiH3) → Hf(NMe2)3⁻ + SiH3O", "ωB97M-V": 6.1, "PBE0-D3(BJ)": 5.87, "r²SCAN-D4": 5.88, "B2GP-PLYP-D3(BJ)": 6.11}], "agreement": {"margin": 0.05, "all methods": {"on_each_member's_sign": {"agree": 3, "disagree": 0}, "on_each_pair's_order": {"agree": 3, "disagree": 0}}, "PBE0-D3(BJ) against ωB97M-V": {"on_each_member's_sign": {"agree": 3, "disagree": 0}, "on_each_pair's_order": {"agree": 3, "disagree": 0}, "mean_difference": -0.16, "mean_absolute_difference_as_percent_of_the_mean_size": 2.8, "mean_absolute_difference_in_changes_between_members_as_percent_of_their_mean_size": 18.9}, "r²SCAN-D4 against ωB97M-V": {"on_each_member's_sign": {"agree": 3, "disagree": 0}, "on_each_pair's_order": {"agree": 3, "disagree": 0}, "mean_difference": -0.09, "mean_absolute_difference_as_percent_of_the_mean_size": 3.6, "mean_absolute_difference_in_changes_between_members_as_percent_of_their_mean_size": 43.3}, "B2GP-PLYP-D3(BJ) against ωB97M-V": {"on_each_member's_sign": {"agree": 3, "disagree": 0}, "on_each_pair's_order": {"agree": 3, "disagree": 0}, "mean_difference": 0.18, "mean_absolute_difference_as_percent_of_the_mean_size": 3.2, "mean_absolute_difference_in_changes_between_members_as_percent_of_their_mean_size": 56.7}}}]}